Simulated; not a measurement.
{"series": "Binding of C₂O₄²⁻, to give Cr(III) with n × oxalate, at a net charge of +3 − 2n", "what_changes": "the number of ligands, n", "about": "These values are gathered from the members' own records, and the series may have further members that aren't given here. A pair of members is compared in the methods that have both. The methods disagree on it if two put it in opposite orders, each by more than any stated margin, and it's otherwise too close to tell if one is within that margin. Signs are counted likewise. A percentage is null where the mean size is within the margin. Agreement between methods doesn't show that they're right.", "quantities": [{"quantity": "log₁₀ K of binding, with 12 outer waters", "methods_and_checks": ["Single points in def2-TZVPD and SMD water, with any CCSD(T) in a local approximation (DLPNO) and near its basis limit, on B3LYP-D4's structures and vibrations of the lowest forms that a learned potential proposed, at 25 °C. Any CCSD(T) has ωB97M-V's outer waters. All methods share their arrangements, which scatter by about 6 kJ/mol a solute, so small differences between members may be chance. Against 553 binding constants that were measured, or follow from measured constants, ωB97M-V's values with 12 outer waters were 2.5 powers of ten off on average (50% of their mean size), with a mean error of +1.8. The other methods' average misses were: PBE0-D3(BJ) 3.3, r²SCAN-D4 2.9, CCSD(T) 2.5 (on 131). Between like-charged cases that differ only in the ion or the ligand, the 2741 changes were off by 67% of their measured mean size, and 92% of the 1754 of a power of ten or more had the right sign. Within one oxidation state, the 2708 changes were off by 67% of their measured mean size, and 92% of the 1736 of a power of ten or more had the right sign. The check of ωB97M-V, whose marks were 2 powers of ten, 50% and 85%, was missed."], "members": [{"member": "n = 1", "note": "[Cr(H₂O)₆]³⁺ + C₂O₄²⁻ ⇌ [Cr(C₂O₄)(H₂O)₄]⁺ + 2 H₂O.", "ωB97M-V": 11.2, "PBE0-D3(BJ)": 12.0, "r²SCAN-D4": 11.3}, {"member": "n = 2", "note": "[Cr(C₂O₄)(H₂O)₄]⁺ + C₂O₄²⁻ ⇌ [Cr(C₂O₄)₂(H₂O)₂]⁻ + 2 H₂O. Its record lists a doubt.", "ωB97M-V": 10.5, "PBE0-D3(BJ)": 11.2, "r²SCAN-D4": 11.5}], "agreement": {"margin": 0.5, "all methods": {"on_each_member's_sign": {"agree": 2, "disagree": 0}, "on_each_pair's_order": {"agree": 0, "disagree": 0, "too_close_to_tell": 1}}, "PBE0-D3(BJ) against ωB97M-V": {"on_each_member's_sign": {"agree": 2, "disagree": 0}, "on_each_pair's_order": {"agree": 1, "disagree": 0}, "mean_difference": 0.75, "mean_absolute_difference_as_percent_of_the_mean_size": 6.9, "mean_absolute_difference_in_changes_between_members_as_percent_of_their_mean_size": 14.3}, "r²SCAN-D4 against ωB97M-V": {"on_each_member's_sign": {"agree": 2, "disagree": 0}, "on_each_pair's_order": {"agree": 0, "disagree": 0, "too_close_to_tell": 1}, "mean_difference": 0.55, "mean_absolute_difference_as_percent_of_the_mean_size": 5.1, "mean_absolute_difference_in_changes_between_members_as_percent_of_their_mean_size": 128.6}}}, {"quantity": "log₁₀ K of binding, with no outer waters", "methods_and_checks": ["Single points in def2-TZVPD and SMD water, with any CCSD(T) in a local approximation (DLPNO) and near its basis limit, on B3LYP-D4's structures and vibrations of the lowest forms that a learned potential proposed, at 25 °C. Each species' form was chosen by ωB97M-V, allowing for outer waters, and so needn't be its lowest without them, or in another method. Against 553 binding constants that were measured, or follow from measured constants, ωB97M-V's values with no outer waters were 9.3 powers of ten off on average (185% of their mean size), with a mean error of +9.3. The other methods' average misses were: PBE0-D3(BJ) 10.0, r²SCAN-D4 10.1, LC-ωPBE-D3(BJ) 10.4, CCSD(T) 9.1 (on 188). Between like-charged cases that differ only in the ion or the ligand, the 2741 changes were off by 121% of their measured mean size, and 93% of the 1754 of a power of ten or more had the right sign. Within one oxidation state, the 2708 changes were off by 120% of their measured mean size, and 93% of the 1736 of a power of ten or more had the right sign. The check of ωB97M-V, whose marks were 2 powers of ten, 50% and 85%, was missed."], "members": [{"member": "n = 1", "note": "[Cr(H₂O)₆]³⁺ + C₂O₄²⁻ ⇌ [Cr(C₂O₄)(H₂O)₄]⁺ + 2 H₂O.", "ωB97M-V": 26.1, "PBE0-D3(BJ)": 26.5, "r²SCAN-D4": 27.5, "LC-ωPBE-D3(BJ)": 26.5}, {"member": "n = 2", "note": "[Cr(C₂O₄)(H₂O)₄]⁺ + C₂O₄²⁻ ⇌ [Cr(C₂O₄)₂(H₂O)₂]⁻ + 2 H₂O. Its record lists a doubt.", "ωB97M-V": 20.6, "PBE0-D3(BJ)": 20.6, "r²SCAN-D4": 21.2, "LC-ωPBE-D3(BJ)": 20.9}], "agreement": {"margin": 0.5, "all methods": {"on_each_member's_sign": {"agree": 2, "disagree": 0}, "on_each_pair's_order": {"agree": 1, "disagree": 0}}, "PBE0-D3(BJ) against ωB97M-V": {"on_each_member's_sign": {"agree": 2, "disagree": 0}, "on_each_pair's_order": {"agree": 1, "disagree": 0}, "mean_difference": 0.2, "mean_absolute_difference_as_percent_of_the_mean_size": 0.9, "mean_absolute_difference_in_changes_between_members_as_percent_of_their_mean_size": 7.3}, "r²SCAN-D4 against ωB97M-V": {"on_each_member's_sign": {"agree": 2, "disagree": 0}, "on_each_pair's_order": {"agree": 1, "disagree": 0}, "mean_difference": 1.0, "mean_absolute_difference_as_percent_of_the_mean_size": 4.3, "mean_absolute_difference_in_changes_between_members_as_percent_of_their_mean_size": 14.5}, "LC-ωPBE-D3(BJ) against ωB97M-V": {"on_each_member's_sign": {"agree": 2, "disagree": 0}, "on_each_pair's_order": {"agree": 1, "disagree": 0}, "mean_difference": 0.35, "mean_absolute_difference_as_percent_of_the_mean_size": 1.5, "mean_absolute_difference_in_changes_between_members_as_percent_of_their_mean_size": 1.8}}}, {"quantity": "the product's shortest bond from the centre to that ligand, in Å", "methods_and_checks": ["B3LYP-D4 in C-PCM water, with no outer waters. Each species' form was chosen by ωB97M-V, allowing for outer waters, and so needn't be its lowest without them, or in another method."], "members": [{"member": "n = 1", "note": "In [Cr(C₂O₄)(H₂O)₄]⁺.", "B3LYP-D4": 1.93}, {"member": "n = 2", "note": "In [Cr(C₂O₄)₂(H₂O)₂]⁻.", "B3LYP-D4": 1.953}]}]}